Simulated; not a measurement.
{"material": "amorphous SiO₂/largely crystalline HfO₂ with an oxide layer of 50% Pr and 50% Ti, at 3.6×10¹⁴ cations/cm²", "family": "thinner and thicker dipole layers between amorphous silica and largely crystalline hafnia", "design": {"dopant": "Pr", "codopant": "Ti", "share": 50, "cations": 4}, "added_cations_1e14_per_cm2": {"Pr": 1.81, "Ti": 1.81}, "method": "Learned potentials made this structure. NEP89 quenched the two films, and PET-MAD relaxed them, and then, with every mass set to 25 u, melted the middle of the stack at 5000 K, held it at 3200 K for 4.5 ps, cooled it to 1400 K in 9 ps and then to 100 K, and relaxed it. r²SCAN in our DFT code at 500 eV (PAW, Γ point, dipole correction) then relaxed it for up to 12 steps, towards 0.12 eV/Å. Atoms tagged 0 stayed where the potentials put them, and those tagged 2 moved as one body. The undoped stacks' and crystalline oxides' values were calculated beforehand in our DFT code, with the same PAW files. A threshold shift is the vacuum step of a blank, which is the same stack with a layer of HfO₂, less this stack's. The learned potential is poor for open 4f shells, so it melted La in place of Pr, and only the DFT relaxation tells the two apart. There Pr is trivalent, with its 4f electrons held in the core, so their levels are left out of the gap. The blank's layer has as many cations as this one. What HSE06 adds to the blank is taken from a blank with eight. No cell was tested for whether bonds still join the silica to the hafnia.", "check_against_measurements": "At this dose the method failed its check. With La, Al and Y, mean shifts from the blank were 0.165 V off, where predicting no shift gives 0.166, though the three came out in the measured order. From the stack with no layer, which wasn't the check's zero, they were 0.05 V off. The measured values were interpolated or scaled from other doses, and the other elements and quantities are unchecked at this one. No measured shift was compared for Pr. Measured with Ti alone, in other stacks: about +0.25 V for 1 nm of its oxide (Maeng et al., Applied Physics Letters 96, 082905, 2010).", "limits": "There is no silicon channel, gate metal or fixed charge, and the layer was put at the interface by hand. The potentials have no explicit long-range electrostatics. PET-MAD's energies favour large dipoles more than r²SCAN's do, so it probably exaggerates differences between layers. The slab's free faces can set its gap. The melt's height is fixed by an assumed volume for each oxide, which the added thickness mostly repeats.", "note": "This is one small glass. Its step scatters from glass to glass by 0.6 to 1.2 V, depending on the layer, so only the mean of many is a prediction. A state's shares are as our DFT code divides it among the atoms, and another division would give other shares.", "caution": "Some of these results are doubtful; see the notes after them.", "zero_of_the_shifts": "The blank only adds HfO₂ to HfO₂, which should shift nothing, yet its vacuum step lies 0.21 ± 0.05 V from that of the stack with no layer, for an unknown cause. So the zero of these shifts is unsure by about that much, and those from the blank were mostly more negative than the measured ones.", "threshold_shift_of_all_cells_V": {"mean": -0.266, "standard_error": 0.067, "cells": 128, "mean_from_the_stack_with_no_layer": -0.053}, "r2SCAN": {"vacuum_step_hafnia_less_silica_eV": -0.888, "slab_gap_eV": 3.126, "highest_filled_state_shares": {"O": 0.95, "Si": 0.0, "Hf": 0.05, "Ti": 0.0, "Pr": 0.0}, "lowest_empty_state_shares": {"O": 0.21, "Si": 0.02, "Hf": 0.0, "Ti": 0.76, "Pr": 0.01}, "threshold_shift_V": -0.899, "largest_force_left_eV_per_angstrom": 0.068, "dopants": {"Pr": {"effective_coordination_number": 4.42, "oxygen_bond_angstrom": 2.359, "share_of_its_oxygens_on_Si": 0.5, "share_of_its_oxygens_on_Hf": 0.67}, "Ti": {"effective_coordination_number": 4.17, "oxygen_bond_angstrom": 1.843, "share_of_its_oxygens_on_Si": 0.44, "share_of_its_oxygens_on_Hf": 0.56}}, "Si_O_Si_bridges": 40, "oxygens_on_one_Si": 16, "O_O_bonds": 0}, "structure_from_the_learned_potentials": {"cell_angstrom": [10.5, 10.5, 28.0], "elements": "O O O O O Si Si O Si Si Si Si O O O O O O Si O O O Si O Si Si O Si Si O O O O O O Si O O O O Si O O O O Si Si Si O O O Si Si Si O O O O O O O Si O O O Si O O Si Si O O Hf O O O Hf Hf O O O O Hf O O Hf O O Hf O Hf O O O Hf O O O O O Hf Hf O O O O O O O Hf O O O O O O O Hf Hf Hf Hf O O O O O Hf O O Hf Hf O O Hf Hf O O Hf Hf O Hf Hf O O O O O O O Ti Pr Pr O Ti O", "tags": "00011101110100101100001110110011101000110001010010101100001001111000111112211211212111211122221112222112222221121112112221112222221211211211122111111111111", "positions_angstrom": [[0.65, 7.372, 8.672], [7.923, 1.244, 8.901], [8.606, 9.774, 5.888], [2.374, 2.763, 13.178], [2.886, 9.533, 10.859], [7.893, 6.741, 10.051], [7.054, 9.508, 6.33], [6.705, 7.18, 11.076], [8.212, 2.8, 9.225], [4.218, 5.594, 12.662], [3.577, 5.791, 7.263], [3.101, 4.735, 15.565], [9.646, 9.429, 8.196], [1.666, 3.479, 5.336], [8.948, 7.926, 10.165], [0.365, 2.667, 7.434], [9.755, 3.139, 14.809], [4.887, 7.096, 12.876], [6.63, 6.561, 7.066], [2.725, 1.775, 6.957], [2.504, 6.864, 6.664], [7.392, 6.573, 8.51], [4.798, 10.055, 15.8], [1.474, 1.216, 11.318], [10.012, 4.436, 10.725], [6.426, 0.661, 8.638], [5.626, 0.435, 9.996], [9.427, 4.17, 13.613], [10.016, 9.482, 6.627], [9.395, 3.806, 5.563], [9.618, 3.055, 9.972], [10.276, 4.036, 12.264], [10.163, 6.694, 19.178], [0.58, 0.2, 6.444], [2.889, 3.371, 10.56], [1.262, 1.297, 7.447], [8.175, 3.65, 7.876], [7.003, 2.709, 5.637], [7.027, 3.309, 10.238], [3.167, 5.793, 11.418], [0.353, 3.848, 6.287], [1.536, 0.612, 8.876], [5.041, 6.431, 7.355], [4.101, 0.619, 14.782], [3.737, 4.37, 6.517], [6.236, 7.969, 12.436], [5.783, 1.675, 5.946], [3.136, 2.977, 5.952], [0.886, 5.063, 10.2], [4.432, 2.27, 5.219], [3.741, 5.776, 16.645], [7.929, 3.869, 6.29], [2.499, 4.924, 10.192], [1.664, 10.417, 10.343], [6.676, 9.743, 7.903], [6.801, 7.912, 6.161], [5.627, 1.62, 7.58], [6.175, 0.134, 5.504], [8.726, 5.43, 10.562], [0.434, 5.36, 6.904], [0.163, 8.031, 6.211], [10.206, 8.51, 9.383], [0.39, 9.419, 10.506], [5.278, 4.438, 12.239], [5.518, 9.469, 12.199], [0.928, 6.899, 7.117], [2.892, 5.455, 8.694], [7.207, 5.324, 6.179], [5.395, 0.492, 11.583], [2.68, 2.214, 11.701], [4.004, 1.264, 11.869], [7.226, 9.61, 18.452], [8.008, 8.77, 15.392], [1.499, 0.204, 20.768], [10.243, 8.309, 22.778], [1.446, 4.722, 15.524], [5.04, 5.703, 18.447], [3.246, 1.62, 21.252], [1.3, 6.88, 17.025], [8.091, 7.364, 16.683], [6.748, 0.25, 22.723], [3.206, 1.502, 19.077], [10.244, 6.869, 21.255], [3.656, 5.165, 14.092], [3.118, 9.182, 18.911], [8.438, 0.712, 18.366], [4.995, 7.983, 20.964], [4.452, 3.876, 18.502], [1.284, 5.622, 18.659], [7.372, 8.072, 13.557], [4.996, 9.456, 22.353], [8.507, 5.455, 20.769], [3.246, 0.251, 22.724], [8.492, 7.981, 20.967], [1.773, 0.246, 18.684], [1.142, 1.477, 16.442], [5.985, 2.216, 16.432], [6.742, 8.309, 22.781], [4.995, 2.735, 20.961], [6.747, 5.5, 22.724], [4.996, 4.206, 22.352], [5.035, 2.086, 18.115], [4.98, 7.734, 17.65], [10.248, 5.5, 22.728], [3.246, 5.501, 22.726], [3.246, 8.311, 22.779], [8.507, 0.203, 20.769], [1.498, 5.453, 20.769], [10.248, 0.249, 22.726], [0.064, 3.271, 16.77], [10.344, 0.915, 19.043], [8.496, 2.732, 20.966], [3.453, 3.186, 15.876], [8.832, 2.456, 17.347], [3.755, 8.792, 15.565], [1.495, 7.982, 20.968], [9.622, 5.084, 17.087], [2.502, 1.742, 14.85], [3.244, 6.871, 21.253], [6.743, 6.87, 21.255], [1.496, 9.456, 22.354], [1.212, 3.742, 18.299], [6.832, 4.988, 17.697], [1.715, 7.206, 13.941], [5.0, 0.208, 20.768], [10.248, 3.059, 22.776], [8.496, 9.455, 22.354], [6.744, 3.06, 22.777], [1.499, 2.732, 20.964], [1.498, 4.205, 22.353], [8.354, 6.237, 18.252], [3.248, 3.06, 22.778], [3.107, 6.517, 19.078], [5.425, 9.127, 18.94], [6.745, 1.622, 21.253], [6.731, 1.663, 19.12], [10.082, 8.53, 15.056], [8.499, 4.205, 22.353], [2.992, 7.948, 17.262], [6.642, 6.999, 19.237], [0.41, 6.584, 15.179], [10.247, 1.619, 21.252], [4.997, 5.456, 20.767], [1.414, 9.479, 17.063], [9.037, 10.397, 16.416], [9.438, 5.666, 14.189], [6.303, 9.74, 15.417], [7.842, 3.822, 13.25], [6.467, 1.496, 12.294], [0.327, 10.126, 15.762], [7.399, 3.677, 15.9], [2.861, 8.92, 13.123], [4.748, 0.004, 17.39], [6.636, 3.284, 11.987], [1.366, 0.031, 14.296]]}, "structure_after_r2SCAN": {"cell_angstrom": [10.5, 10.5, 28.0], "elements": "O O O O O Si Si O Si Si Si Si O O O O O O Si O O O Si O Si Si O Si Si O O O O O O Si O O O O Si O O O O Si Si Si O O O Si Si Si O O O O O O O Si O O O Si O O Si Si O O Hf O O O Hf Hf O O O O Hf O O Hf O O Hf O Hf O O O Hf O O O O O Hf Hf O O O O O O O Hf O O O O O O O Hf Hf Hf Hf O O O O O Hf O O Hf Hf O O Hf Hf O O Hf Hf O Hf Hf O O O O O O O Ti Pr Pr O Ti O", "tags": "00011101110100101100001110110011101000110001010010101100001001111000111112211211212111211122221112222112222221121112112221112222221211211211122111111111111", "positions_angstrom": [[0.65, 7.372, 8.672], [7.923, 1.244, 8.901], [8.606, 9.774, 5.888], [2.265, 2.917, 13.055], [2.893, 9.598, 10.839], [7.833, 6.788, 10.063], [7.054, 9.508, 6.33], [6.629, 7.276, 11.05], [8.15, 2.811, 9.232], [4.076, 5.642, 12.619], [3.577, 5.791, 7.263], [2.855, 4.968, 15.521], [9.646, 9.429, 8.196], [1.666, 3.479, 5.336], [8.935, 7.93, 10.166], [0.365, 2.667, 7.434], [9.701, 3.232, 14.713], [4.72, 7.157, 12.797], [6.63, 6.561, 7.066], [2.725, 1.775, 6.957], [2.504, 6.864, 6.664], [7.392, 6.573, 8.51], [4.576, 10.408, 15.612], [1.405, 1.205, 11.329], [9.934, 4.493, 10.69], [6.426, 0.661, 8.638], [5.599, 0.416, 9.969], [9.354, 4.244, 13.515], [10.016, 9.482, 6.627], [9.395, 3.806, 5.563], [9.528, 3.077, 10.016], [10.289, 4.161, 12.226], [9.909, 7.008, 18.977], [0.58, 0.2, 6.444], [2.738, 3.371, 10.43], [1.262, 1.297, 7.447], [8.175, 3.65, 7.876], [7.003, 2.709, 5.637], [6.909, 3.306, 10.182], [3.021, 5.779, 11.385], [0.353, 3.848, 6.287], [1.536, 0.612, 8.876], [5.041, 6.431, 7.355], [3.873, 0.921, 14.548], [3.737, 4.37, 6.517], [6.071, 8.034, 12.398], [5.783, 1.675, 5.946], [3.136, 2.977, 5.952], [0.777, 5.104, 10.079], [4.432, 2.27, 5.219], [3.487, 6.114, 16.495], [7.929, 3.869, 6.29], [2.386, 4.937, 10.14], [1.64, 10.428, 10.334], [6.676, 9.743, 7.903], [6.801, 7.912, 6.161], [5.627, 1.62, 7.58], [6.175, 0.134, 5.504], [8.619, 5.453, 10.58], [0.434, 5.36, 6.904], [0.163, 8.031, 6.211], [10.197, 8.502, 9.383], [0.392, 9.403, 10.506], [5.178, 4.503, 12.241], [5.349, 9.528, 12.184], [0.928, 6.899, 7.117], [2.892, 5.455, 8.694], [7.207, 5.324, 6.179], [5.295, 0.535, 11.537], [2.581, 2.273, 11.619], [3.956, 1.412, 11.734], [6.877, 9.973, 18.292], [7.758, 9.036, 15.331], [1.212, 0.598, 20.565], [9.956, 8.703, 22.576], [1.208, 4.966, 15.426], [4.81, 6.101, 18.285], [2.96, 2.015, 21.049], [1.029, 7.165, 16.84], [7.875, 7.64, 16.606], [6.461, 0.645, 22.52], [2.945, 1.876, 18.872], [9.958, 7.263, 21.052], [3.491, 5.256, 14.048], [2.819, 9.623, 18.71], [8.102, 1.054, 18.236], [4.708, 8.378, 20.762], [4.1, 4.317, 18.397], [1.035, 5.94, 18.49], [7.148, 8.151, 13.57], [4.709, 9.851, 22.15], [8.22, 5.85, 20.566], [2.959, 0.646, 22.522], [8.206, 8.376, 20.764], [1.458, 0.687, 18.45], [0.937, 1.687, 16.437], [5.697, 2.698, 16.15], [6.455, 8.704, 22.578], [4.708, 3.129, 20.758], [6.46, 5.894, 22.521], [4.709, 4.601, 22.149], [4.703, 2.598, 17.805], [4.687, 8.166, 17.62], [9.962, 5.894, 22.526], [2.959, 5.896, 22.523], [2.96, 8.706, 22.576], [8.22, 0.598, 20.566], [1.211, 5.848, 20.566], [9.961, 0.644, 22.523], [-0.204, 3.478, 16.725], [10.04, 1.379, 18.864], [8.209, 3.127, 20.763], [3.132, 3.404, 15.933], [8.489, 2.749, 17.167], [3.543, 9.122, 15.45], [1.208, 8.376, 20.765], [9.322, 5.291, 16.898], [2.251, 1.981, 14.763], [2.957, 7.266, 21.051], [6.456, 7.265, 21.052], [1.209, 9.851, 22.151], [0.939, 4.05, 18.2], [6.521, 5.292, 17.46], [1.471, 7.396, 13.84], [4.714, 0.602, 20.565], [9.961, 3.454, 22.573], [8.209, 9.85, 22.151], [6.457, 3.455, 22.575], [1.212, 3.126, 20.762], [1.211, 4.6, 22.15], [8.091, 6.454, 18.148], [2.961, 3.454, 22.575], [2.807, 6.925, 18.887], [5.008, 9.729, 18.769], [6.458, 2.017, 21.05], [6.372, 2.039, 18.891], [9.803, 8.773, 14.911], [8.212, 4.6, 22.15], [2.699, 8.28, 17.14], [6.443, 7.215, 19.056], [0.132, 6.803, 15.044], [9.96, 2.013, 21.049], [4.71, 5.851, 20.564], [1.062, 9.713, 16.971], [8.786, 10.665, 16.314], [9.213, 5.741, 14.08], [6.08, 10.075, 15.262], [7.796, 3.823, 13.095], [6.395, 1.505, 12.259], [0.041, 10.353, 15.643], [7.266, 4.078, 15.686], [2.7, 9.101, 13.118], [4.446, 0.472, 17.149], [6.505, 3.293, 11.936], [1.186, 0.257, 14.234]]}, "notes_on_the_results": {"known_limit": "Where our DFT code holds a lanthanide's 4f shell in the core, it uses pslibrary's PAW files with an added f projector. That projector was set by agreement with VASP, so a repeat in VASP isn't wholly independent. "}, "run_times": ["melt and quench of 2 cells with the learned potential PET-MAD, 64 runs (155 atoms): 2,982 to 7,378 s each on 4 vCPUs (AMD EPYC, Intel Xeon).", "r²SCAN relaxation in our DFT code, 128 runs (155 atoms): 131 to 1,157 s each on 16 vCPUs (AMD EPYC, Intel Xeon).", "HSE06 single point in our DFT code, 4 runs (155 atoms): 582 to 663 s each on 16 vCPUs (AMD EPYC)."]}